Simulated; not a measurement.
{"formula": "Ca2IrPd3As4", "space_group": "P-4m2", "property": "orbital make-up of the electronic states", "method": {"name": "r²SCAN, with Löwdin's projections of the states", "program": "our DFT code", "known_error": "In our tests on 61 crystals, our DFT code and VASP agreed within 0.05 eV on a centre and 1 point on a share nine times in ten, but another choice of orbitals often changes a share by 10 to 60% of itself, and typically moves a centre by 0.1 eV, or by 0.3 for an early metal's d and 0.7 for a metal's p."}, "notes": ["Our DFT code projects the states on free atoms' orbitals, made orthogonal by Löwdin's method, and our own script averages over energy, so counts and shares are approximate.", "A shell's centre is the mean energy of the middle 80% of its filled states, over all its element's atoms, and its marks are the means around their 10% and 90% points. Its count includes its share of the bonds, so a formally empty shell has one too.", "Energies are from the Fermi level, and states are counted down to −12 eV, or −17 for As 4s and As 4p. A shell may have gaps between its marks, so its centre is a mean and needn't be a level. Weight in a distant band can pull a mark far out, and the centre too.", "Densities of states are of both spins, and are converged to about 5%, except beside narrow peaks and in dips. Those at the Fermi level are averaged over about 0.1 eV, so beside a steep edge they take in its tail.", "The rest of the states lies in shells that aren't named, such as most elements' outer s, or in no orbital, as between the atoms. Most metals' empty p shells aren't projected on, so their neighbours' counts and shares take in part of that weight.", "The empty d shell of Ca is projected on for the shares, and not for the counts.", "The d shell of Ca is wide enough to take in part of the neighbours' states, so its weight at the Fermi level can be too high.", "These states are calculated without spin–orbit coupling, which would split Ir 5d."], "structure": {"cell": {"a": 4.289, "c": 10.221}, "sites": [["Ca", "2g", 0, 0.5, 0.2509], ["Ir", "1a", 0, 0, 0], ["Pd", "1b", 0.5, 0.5, 0], ["Pd", "2g", 0, 0.5, 0.6333], ["As", "1c", 0.5, 0.5, 0.5], ["As", "1d", 0, 0, 0.5], ["As", "2g", 0, 0.5, 0.8703]], "relaxed_in": "r²SCAN", "starting_structure": "a calculated one from the Alexandria database"}, "values": {"filled_shells": {"Ir 5d": {"electrons_per_atom": 8.1, "centre_eV": -2.94, "lower_mark_eV": -5.4, "upper_mark_eV": -0.8}, "Pd 4d": {"electrons_per_atom": 9.2, "centre_eV": -3.72, "lower_mark_eV": -5.6, "upper_mark_eV": -1.8}, "As 4s": {"electrons_per_atom": 1.7, "centre_eV": -11.63, "lower_mark_eV": -13.0, "upper_mark_eV": -4.5}, "As 4p": {"electrons_per_atom": 3.7, "centre_eV": -4.14, "lower_mark_eV": -6.4, "upper_mark_eV": -0.8}}, "states_at_the_fermi_level_per_eV_per_atom": 0.46, "mean_states_per_eV_per_atom_in_ranges_from_the_fermi_level": {"−1.5 to 0 eV": 0.5, "−0.3 to 0 eV": 0.58, "0 to 0.3 eV": 0.44, "0 to 1.5 eV": 0.39}, "shares_at_the_fermi_level_percent": {"As 4p": 36, "Ir 5d": 19, "Pd 4d": 19, "Ca 3d": 13, "As 4s": 4, "the rest": 9}, "states_at_the_fermi_level_per_eV_per_atom_of_its_element": {"Ca 3d": 0.3, "Ir 5d": 0.9, "Pd 4d": 0.29, "As 4s": 0.048, "As 4p": 0.42}}, "ground_state": {"method": "r²SCAN", "program": "our DFT code", "energy_above_hull_meV_per_atom": 117, "magnetic_order": "none"}, "notes_on_the_results": {"notes": ["Within 1.5 eV of the Fermi level the density of states, per eV and atom and averaged over about 0.1 eV, is highest (0.61) at −0.25 eV. Within 1.5 eV of the Fermi level it is lowest (0.31) at the upper end of that range."]}, "run_times": {"this_property": ["Our DFT code, r²SCAN single point with density of states, 2 runs (10 atoms, 256 k-points, 1,575-point k-mesh for the density of states): 19 to 42 s each on 16 vCPUs.", "Of these, the runs added for the analysis of the shells (methods run: r²SCAN) used 11 vCPU-minutes.", "Of these, the runs added for the analysis of the Fermi level (methods run: r²SCAN) used 5.1 vCPU-minutes.", "A calculation may also rest on runs that weren't added for it."]}}